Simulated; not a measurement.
{"formula": "TiCo2Au", "space_group": "P4/mmm", "property": "Bader charges", "method": {"name": "r²SCAN, with Bader's analysis of the density", "program": "our DFT code", "known_error": "In our tests on over 100 crystals, our DFT code's and VASP's mean charges of an element differed by 0.01 e in the median, and by about 0.3 e at most, in perchlorates, where our DFT code's match a calculation with all the electrons."}, "notes": ["A Bader charge is not an oxidation state: in a salt it's usually smaller, and in an alloy it also counts how the atoms share the space.", "Our own script averages the atoms' charges, and gives any maximum of the density on a bond between two like atoms of a non-metal or metalloid to those atoms.", "Electrons between the atoms, as in an electride, count as an atom's unless the density has a maximum there.", "The values leave out spin–orbit coupling.", "The remaining notes are on the crystal's structure and ground state.", "r²SCAN puts the magnetic metals Cr, Fe and Co too low in energy beside many of their compounds, so one that has been made can seem unstable, most of all where that element is among its competing phases.", "r²SCAN can give a metal moments that are too large, or that the real one lacks, and can choose the wrong order."], "values": {"mean_charges_e": {"Ti": 1.47, "Co": -0.17, "Au": -1.14}, "mean_basin_volumes_Å3": {"Ti": 9.2, "Co": 12.3, "Au": 18.9}}, "structure": {"cell": {"a": 3.831, "c": 3.589}, "sites": [["Ti", "1a", 0, 0, 0], ["Co", "2e", 0, 0.5, 0.5], ["Au", "1c", 0.5, 0.5, 0]], "relaxed_in": "r²SCAN", "starting_structure": "a calculated one from the Alexandria database"}, "ground_state": {"method": "r²SCAN", "program": "our DFT code", "energy_above_hull_meV_per_atom": 114, "magnetic_order": "ferrimagnetic"}, "run_times": {"this_property": ["Our DFT code, r²SCAN single point with Bader charges (4 atoms, 3,744 k-points, spin-polarised): 95 s on 4 vCPUs (Intel Xeon)."]}}